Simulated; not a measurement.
{"what": "The passage of one Rh atom through monolayer 1T-SnS₂ with no defect.", "series": ["Metals through monolayer 1T-SnS₂ with no defect (the metal changes)", "Rh through openings in monolayer 1T-SnS₂ (the opening changes)", "Rh through sheets with no defect (the sheet changes)"], "method": "Plane-wave PAW DFT in our DFT code, with a smooth cutoff about 450 eV, Gaussian smearing of 0.01 eV, a dipole correction and a search for lower electronic states at each minimum and top. Structures, and every value that names no other method, are from r²SCAN+rVV10 on Γ alone, at its own lattice constant. The values of HSE06+rVV10, rev-vdW-DF2, RPBE are single points at those structures, and not their own minima or saddles. HSE06's rVV10 has our DFT code's own fitted damping. RPBE has no dispersion. Each value under energies includes the change that r²SCAN+rVV10 gave on a Γ-centred 3×3 k-mesh. The periodic cell is neutral, with one guest, and the sheet free-standing, with no substrate, metal film or field. Energies are static, with no zero-point or thermal terms, and with collinear spin and no spin–orbit coupling.", "search": "The learned potential PET-MAD-S 1.6 proposed the structures: it dropped the atom on up to ten spots of each face (or of one, where they're alike) and put it at 16 random places in the sheet, all within 2.4 Å of the cell's middle, and relaxed 7 ways through, of which 2 had their minima relaxed in DFT. The minima and tops given here were then relaxed in r²SCAN+rVV10, with every atom free and the cell fixed, the tops by a climbing elastic band. The atom was also dropped on any of the usual sites that those lacked in r²SCAN+rVV10 itself. The path is the lowest over all those hops, which may be joined through copies by symmetry. Hops that looked far lower than the highest weren't climbed. No path was tried on which the atom stays behind in place of one of the sheet's, so a lower route may exist.", "lab_check": "The barriers are unchecked, as we found no measured one for a metal's passage through a known opening. Against related measurements, mostly on supported sheets or bulk crystals, r²SCAN+rVV10 missed two of our marks. Taking a top under the free atom's energy plus 0.3 eV as passable, it gave 4 of 5 reported outcomes (3 of them inferred with DFT's help), but not the only one that was blocked, Au at bilayer silica. For K on graphene it gave a binding 46% (0.46 eV) stronger, and a height just over 7% lower, than those on graphite, against marks of 25% and 7%. It met our marks on 6 bond lengths in graphene's holes (1.2% off on average; 4 are EXAFS fits of N-doped carbon powders) and on adatoms' sites and magnetism (5 of 6 right, but not Co's site).", "known_errors": "The search can miss a lower path or minimum. A second one, with other random starts and twice the effort, moved 5 of 58 random cases' barriers by over 0.1 eV: one down by 0.4 eV (53%), and four up by 8 to 14%. Another learned potential led DFT to a barrier over 0.1 eV lower in 2 of 27 (by 4 to 5%), and to such a deeper minimum in 1 of 28 (by 7% of its binding). Cells about twice as large moved 10 barriers by 0.05 eV on average (1.5% of their mean, but 45% of the smallest), and their binding energies by up to 7%, though the cases that depend most on the k-mesh weren't among them. In 4 cases VASP, on the same structures, differed by up to 0.02 eV in the barrier (at most 8%) and up to 0.13 eV in the binding energy (29% of that one).", "definitions": "A minimum counts if the guest has pulled none of the sheet's atoms from its place, or else only where no other was found. A landing is the lowest such one that an atom dropped from that side relaxed into, which can lie within the sheet, or at which the proposed paths stopped at over 2.0 Å from the middle on that side, if the way from there has the same top. A barrier is the path's top over that landing, so it leaves out the energy to get away again afterwards. The binding energy is the free atom's and the empty sheet's, less that of the deepest minimum that counts, which needn't lie on the path. A height is over the sheet's middle plane, as that lies about the atom. The solid metal is fcc Rh. An atom is out of its place if it has lost over half of its bonds or, except at a landing, if the guest has taken its site. Such exchanges weren't searched for, and can lie much deeper.", "empty_sheet": {"cell": "Sn16S32", "unstrained_lattice_constant_A": 3.655, "faces_are_alike": true, "widest_straight_channel_radius_to_the_nuclei_A": 1.21, "cell_moment_muB": {"r²SCAN+rVV10": 0.0, "HSE06+rVV10": 0.0, "rev-vdW-DF2": 0.0, "RPBE": 0.0}, "highest_filled_and_lowest_empty_level_from_the_upper_vacuum_eV": {"r²SCAN+rVV10": [-7.16, -5.14], "HSE06+rVV10": [-7.49, -4.97]}}, "free_atom_moment_muB": {"r²SCAN+rVV10": 3.0, "HSE06+rVV10": 3.0, "rev-vdW-DF2": 3.0, "RPBE": 3.0}, "energies": {"barrier_from_above_eV": {"r²SCAN+rVV10": 2.0, "HSE06+rVV10": 2.01, "rev-vdW-DF2": 1.97, "RPBE": 2.04}, "binding_energy_eV": {"r²SCAN+rVV10": 4.63, "HSE06+rVV10": 4.19, "rev-vdW-DF2": 5.13, "RPBE": 4.05}, "top_over_the_free_atom_eV": {"r²SCAN+rVV10": -2.63, "HSE06+rVV10": -2.18, "rev-vdW-DF2": -3.15, "RPBE": -2.01}, "deepest_minimum_over_the_solid_metal_eV": {"r²SCAN+rVV10": 1.15}, "top_over_the_solid_metal_eV": {"r²SCAN+rVV10": 3.16}}, "rates": {"about": "log₁₀ of the passages a second of an atom at the upper landing, by Arrhenius's law with an assumed, and not calculated, attempt frequency of 10¹³ per second. It leaves out getting away on the far side, and the atom's leaving by easier ways.", "at_100_C": {"r²SCAN+rVV10": -14.0, "HSE06+rVV10": -14.1, "rev-vdW-DF2": -13.6, "RPBE": -14.6, "spread_in_decades": 0.9}, "at_400_C": {"r²SCAN+rVV10": -2.0, "HSE06+rVV10": -2.0, "rev-vdW-DF2": -1.7, "RPBE": -2.3, "spread_in_decades": 0.5}}, "top_of_the_path": {"nearest_neighbours_A": {"S": [2.12], "Sn": [2.42, 2.52, 2.52]}, "guest_hirshfeld_moment_muB": 0.4, "sheet_bonds_opened": ["S–Sn from 2.57 to 3.77 Å", "S–Sn from 2.57 to 3.40 Å", "S–Sn from 2.57 to 3.39 Å"], "largest_move_of_a_sheet_atom_A": 1.23, "cell_moment_muB": {"r²SCAN+rVV10": 1.0, "HSE06+rVV10": 1.0, "rev-vdW-DF2": 1.0, "RPBE": 1.0}, "highest_filled_and_lowest_empty_level_from_the_upper_vacuum_eV": {"r²SCAN+rVV10": [-5.81, -5.23], "HSE06+rVV10": [-6.13, -5.07]}, "energy_of_bending_the_sheet_alone_eV": 4.6}, "structures": {"about": "Cartesian positions in Å, from r²SCAN+rVV10, of the guest and of 24 of the sheet's atoms about its way.", "cell": [[14.62, 0.0, 0.0], [-7.31, 12.662, 0.0], [0.0, 0.0, 17.0]], "empty": ["Sn -0.91 1.58 0.00", "S 0.91 0.53 1.46", "S -0.91 -0.53 -1.46", "Sn -2.74 4.75 0.00", "S -0.91 3.69 1.46", "S -2.74 2.64 -1.46", "Sn 0.91 -1.58 0.00", "S 2.74 -2.64 1.46", "S 0.91 -3.69 -1.46", "Sn 2.74 1.58 0.00", "S 2.74 -0.53 -1.46", "Sn 0.91 4.75 0.00", "S 2.74 3.69 1.46", "S 0.91 2.64 -1.46", "S -6.40 0.53 1.46", "S -4.57 -2.64 1.46", "Sn -4.57 1.58 0.00", "S -2.74 0.53 1.46", "S -4.57 -0.53 -1.46", "S -4.57 3.69 1.46", "Sn -0.91 -4.75 0.00", "Sn -2.74 -1.58 0.00", "S -0.91 -2.64 1.46", "S -2.74 -3.69 -1.46"], "top_of_the_path": ["Rh -2.52 0.66 0.61", "Sn -0.42 1.87 0.51", "S 1.22 0.50 1.68", "S -0.94 -0.41 -1.28", "Sn -2.76 4.70 0.03", "S -0.79 3.97 1.68", "S -2.65 2.56 -1.28", "Sn 0.86 -1.57 0.03", "S 2.74 -2.65 1.41", "S 0.91 -3.66 -1.50", "Sn 2.88 1.59 0.02", "S 2.69 -0.49 -1.46", "Sn 0.98 4.86 0.02", "S 2.82 3.74 1.44", "S 0.94 2.65 -1.34", "S -6.49 0.50 1.36", "S -4.64 -2.70 1.36", "Sn -4.75 1.61 -0.08", "S -3.14 0.30 2.60", "S -4.68 -0.59 -1.60", "S -4.65 3.69 1.46", "Sn -0.89 -4.75 -0.05", "Sn -2.81 -1.75 -0.08", "S -0.96 -2.71 1.45", "S -2.73 -3.73 -1.58"]}, "run_times": ["relaxation with r²SCAN+rVV10 in our DFT code (3 atoms): 7 s on 8 vCPUs (AMD EPYC).", "starting structures, relaxed by the learned potential PET-MAD-S 1.6 (48 atoms): 23 s on 4 vCPUs (AMD EPYC).", "r²SCAN+rVV10 relaxations in our DFT code, with searches for lower electronic states, 17 runs (48 to 49 atoms): 19 to 387 s each on 16 vCPUs (AMD EPYC).", "a search for resting places and paths, by the learned potential PET-MAD-S 1.6 (49 atoms): 467 s on 8 vCPUs (AMD EPYC).", "r²SCAN+rVV10 climbing elastic band in our DFT code, with a search for lower electronic states at its top, 8 runs (49 atoms): 331 to 745 s each on 16 vCPUs (AMD EPYC).", "single points in our DFT code, with searches for lower electronic states, by r²SCAN+rVV10, rev-vdW-DF2, RPBE, 4 runs (1 to 49 atoms): 60 to 222 s each on 16 vCPUs (AMD EPYC).", "HSE06+rVV10 single point in our DFT code, started from r²SCAN+rVV10's, with searches for lower electronic states, 4 runs (1 to 49 atoms): 14 to 23 s each on one H200.", "single points in our DFT code, with searches for lower electronic states, by r²SCAN+rVV10 (48 atoms): 74 s on 16 vCPUs (AMD EPYC).", "r²SCAN+rVV10 relaxation of the solid metal in our DFT code (1 atoms): 10 s on 8 vCPUs (AMD EPYC)."]}